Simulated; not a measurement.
{"formula": "YRuSn", "space_group": "P-62m", "property": "orbital make-up of the electronic states", "method": {"name": "r²SCAN, with Löwdin's projections of the states", "program": "our DFT code", "known_error": "In our tests on 61 crystals, our DFT code and VASP agreed within 0.05 eV on a centre and 1 point on a share nine times in ten, but another choice of orbitals often changes a share by 10 to 60% of itself, and typically moves a centre by 0.1 eV, or by 0.3 for an early metal's d and 0.7 for a metal's p."}, "notes": ["Our DFT code projects the states on free atoms' orbitals, made orthogonal by Löwdin's method, and our own script averages over energy, so counts and shares are approximate.", "A shell's centre is the mean energy of the middle 80% of its filled states, over all its element's atoms, and its marks are the means around their 10% and 90% points. Its count includes its share of the bonds, so a formally empty shell has one too.", "Energies are from the Fermi level, and states are counted down to −12 eV, or −17 for Y 4d, Sn 5s and Sn 5p. A shell may have gaps between its marks, so its centre is a mean and needn't be a level. Weight in a distant band can pull a mark far out, and the centre too.", "Densities of states are of both spins, and are converged to about 5%, except beside narrow peaks and in dips. Those at the Fermi level are averaged over about 0.1 eV, so beside a steep edge they take in its tail.", "The rest of the states lies in shells that aren't named, such as most elements' outer s, or in no orbital, as between the atoms. Most metals' empty p shells aren't projected on, so their neighbours' counts and shares take in part of that weight.", "The d shell of Y is wide enough to take in part of the neighbours' states, so its weight in the filled states and at the Fermi level can be too high.", "These states are calculated without spin–orbit coupling, which would split Sn 5p."], "caution": "The crystal's structure or ground state is in some doubt; see the notes after the results.", "values": {"filled_shells": {"Y 4d": {"electrons_per_atom": 2.0, "centre_eV": -2.15, "lower_mark_eV": -5.8, "upper_mark_eV": -0.4}, "Ru 4d": {"electrons_per_atom": 7.6, "centre_eV": -1.66, "lower_mark_eV": -3.3, "upper_mark_eV": -0.6}, "Sn 5s": {"electrons_per_atom": 1.3, "centre_eV": -7.77, "lower_mark_eV": -9.2, "upper_mark_eV": -4.3}, "Sn 5p": {"electrons_per_atom": 2.7, "centre_eV": -2.89, "lower_mark_eV": -4.9, "upper_mark_eV": -0.6}}, "states_at_the_fermi_level_per_eV_per_atom": 0.64, "mean_states_per_eV_per_atom_in_ranges_from_the_fermi_level": {"−1.5 to 0 eV": 1.14, "−0.3 to 0 eV": 0.86, "0 to 0.3 eV": 0.57, "0 to 1.5 eV": 0.48}, "shares_at_the_fermi_level_percent": {"Ru 4d": 44, "Sn 5p": 25, "Y 4d": 23, "Sn 5s": 2, "the rest": 6}, "states_at_the_fermi_level_per_eV_per_atom_of_its_element": {"Y 4d": 0.44, "Ru 4d": 0.85, "Sn 5s": 0.034, "Sn 5p": 0.48}}, "structure": {"cell": {"a": 7.446, "c": 3.93}, "sites": [["Y", "3f", 0.4068, 0, 0], ["Ru", "1a", 0, 0, 0], ["Ru", "2d", "1/3", "2/3", 0.5], ["Sn", "3g", 0.7408, 0, 0.5]], "relaxed_in": "r²SCAN", "starting_structure": "a calculated one from the Alexandria database"}, "ground_state": {"method": "r²SCAN", "program": "our DFT code", "energy_above_hull_meV_per_atom": 72, "magnetic_order": "none"}, "notes_on_the_results": {"notes": ["Within 1.5 eV of the Fermi level the density of states, per eV and atom and averaged over about 0.1 eV, is highest (1.88) at −1.35 eV. It stays above half of that from −2.58 to −0.88 eV, which reaches beyond those 1.5 eV. Within 1.5 eV of the Fermi level it is lowest (0.20) at the upper end of that range.", "The remaining notes are on the crystal's structure and ground state.", "The crystal lies 72 meV per atom above another structure of this formula, one from Alexandria in space group P4/nmm."]}, "run_times": {"this_property": ["Our DFT code, r²SCAN single point with density of states (9 atoms, 324 k-points, 1,700-point k-mesh for the density of states): 41 s on 16 vCPUs (Intel Xeon)."]}}